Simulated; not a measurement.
{"material": "HfO2 with Mg on 3.12% of the cation sites and compensating vacancies on 1.56% of the O sites, as a (001) film at 0% biaxial strain", "series": ["Fluorite oxides with 1 Mg on cation sites and 1 anion vacancy, in a cell of 32 formula units, as a (001) film at 0% strain: the host changes", "HfO2 with 1 X on cation sites and 1 anion vacancy, in a cell of 32 formula units, as a (001) film at 0% strain: the element X changes", "HfO2 with n Mg on cation sites and n anion vacancies, in a cell of 32 formula units, as a (001) film at 0% strain: the number n changes", "HfO2 with 1 Mg on cation sites and 1 anion vacancy, in a cell of 32 formula units, as a (001) film: the strain changes"], "method": "Plane-wave PAW DFT in our DFT code, with static nuclei, in a neutral periodic cell of 32 formula units, Hf31MgO63. Structures were searched with the learned potential PET-MAD, which also proposed the steps, and relaxed on r²SCAN+rVV10's forces at the k-point (¼, ¼, ¼). Values in r²SCAN, PBEsol and LDA are each relaxed again in that functional, on its own lattice, and HSE06's are single points on the r²SCAN+rVV10 structures. Energies, gaps and charges are taken on four k-points that include Γ, after a search for lower electronic states, which also tries spin in the main method, and in the others if the gap is narrow. A gap is between the last filled and the first empty level there, a defect's included. The smooth cutoff is centred at 570 eV, or 510 eV in HSE06. The film is a bulk cell with no surfaces, whose plane is held at this strain from the same composition's stress-free polar phase (positive is tensile). It can stretch and shear out of that plane. The polar phase's long axis is a, its polar and spacer layers alternate along b, and its polar axis is c. Space groups are those of the pure oxides. The starting state was tested for a plateau by relaxing its atoms further, towards 0.001 eV/Å, and then its cell if they moved, and any fall of over 0.5 meV per formula unit was kept. The reversed states and any minimum on a route weren't tested so. The cations are in one fixed quasi-random arrangement. Coordinations are Hoppe's effective ones, with their weighted bond lengths. The dopants' and vacancies' sites aren't searched again in the reversed state, so it can differ in energy. Uniform reversal is a climbing elastic band on which the rows of anions along c are held in step, as is the ions' net shift along a and b. The atoms are otherwise free. A barrier is its top over the starting state. That top wasn't tested for a second unstable direction, so a lower way may lie beside it. The polarisation is half the charge that a reversal moves along c, by Berry phases. Those phases, and the images' and the reversed state's energies, are at (¼, ¼, ¼). The steepest slope is the field along c at which the band's own path would run downhill throughout. Nothing is relaxed in a field, so it only estimates the intrinsic coercive field. Real films switch by nuclei and moving walls, at lower fields. The free path holds no atoms, and its barrier depends on the cell's size. It was searched with PET-MAD, on which its way between the saddles rests. The other methods have only the saddle that is highest in the main one.", "known_errors": ["The checks against measurements give mean differences, for r²SCAN+rVV10 unless another method is named. Our marks were set beforehand. A value's is in brackets, and changes between compositions or stresses have to be within 50% of their size, with 80% going the right way.", "The polarisation by the tetragonal route, against spontaneous ones inferred from Y-doped HfO2 films: 12% off on 3 values (mark 20%). This met our marks.", "That polarisation, against √3 times the remanent one of (111) HfO2 films with Ce, Y or Zr: 2.1 times as large on 5 values (mark 20%); the changes are 46% off; 2 of 2 go the right way. This missed our marks. A remanent value counts only the part of a film that is polar and switches.", "The steepest slope of a uniform reversal's energy against its polarisation, on the route where it's least, against the coercive fields along c of (111) HfO2 films with Ce, Y or Zr: 7.7 times as large on 5 values (mark 50%). This missed our marks. Films switch by nuclei and moving walls.", "Barriers have no measured values. Other dopants weren't checked, nor the effects of vacancies or strain.", "VASP's r²SCAN+rVV10 differs by 4% on 22 barriers (of 74 meV per formula unit on average).", "In undoped crystals, on 24 barriers (of 106 meV per formula unit on average), the differences from the RPA are 5% for r²SCAN+rVV10, 7% for r²SCAN, 5% for PBEsol, 9% for LDA and 12% for HSE06.", "The free path is searched twice, the second time harder, and the lower sound one is kept. ", "Our DFT code warns that the Berry phases' mesh is coarse, but 2×2×4 k-points changed 15 polarisations by 0.3% at most.", "Another quasi-random arrangement of the dopants changed 48 uniform barriers by 11% on average, and 37 meV per formula unit at most."], "doubts": ["Some of these results are doubtful; see the notes after them."], "starting_state": {"r²SCAN+rVV10": {"a_b_c_A": [5.223, 5.015, 5.055], "angles_deg": [89.9, 90.1, 90.0], "volume_per_cation_site_A3": 33.1, "by_element": {"Mg": {"coordination": 5.6, "bond_A": 2.106, "bader_charge_e": 1.77}, "Hf": {"coordination": 6.7, "bond_A": 2.128, "bader_charge_e": 2.73}, "O": {"coordination": 3.4, "bond_A": 2.127, "bader_charge_e": -1.37}}, "mean_anion_shifts_from_fluorite_A": {"tetragonal_along_a": 0.341, "polar_along_c": 0.274, "antipolar_along_c": 0.276}, "mean_stress_in_the_plane_GPa": 0.0}, "gap_eV": {"r²SCAN+rVV10": 4.19, "HSE06": 5.37}}, "uniform_reversal": {"by the tetragonal structure": {"motion": "The threefold oxygens go back through their fluorite sites, and the same layers end polar.", "barrier_meV_per_formula_unit": {"r²SCAN+rVV10": 70.6, "r²SCAN": 70.1, "PBEsol": 67.6, "LDA": 67.0, "HSE06": 64.9}, "polarisation_uC_per_cm2": {"r²SCAN+rVV10": 50.2, "r²SCAN": 48.4, "PBEsol": 50.6, "LDA": 52.8}, "steepest_slope_as_a_field_there_and_back_MV_per_cm": {"r²SCAN+rVV10": [17.2, 15.4], "r²SCAN": [18.1, 14.7], "PBEsol": [17.7, 14.9], "LDA": [16.6, 15.6]}, "reversed_state's_energy_meV_per_formula_unit": {"r²SCAN+rVV10": 9.4, "r²SCAN": 9.4, "PBEsol": 8.5, "LDA": 8.9}, "r²SCAN+rVV10": {"tetragonal_minimum": "a distorted one, in which only 48% of the Hf and Zr that could have eight bonds keep them", "anions'_mean_travel_against_the_cations_A": 0.541, "effective_charge_of_an_anion_over_that_travel_e": -1.95, "images": {"charge_switched_uC_per_cm2": [0.0, 6.6, 13.8, 22.6, 33.5, 40.9, 47.8, 54.9, 62.0, 74.6, 85.1, 93.6, 100.3], "energy_meV_per_formula_unit": [0.0, 10.8, 35.7, 59.7, 68.4, 66.0, 62.4, 67.7, 70.6, 67.2, 47.7, 21.4, 9.4], "largest_force_left_eV_per_A": 0.04}}, "top": {"r²SCAN+rVV10": {"a_b_c_A": [5.223, 5.015, 5.065], "angles_deg": [89.0, 90.9, 90.0], "volume_per_cation_site_A3": 33.16, "by_element": {"Mg": {"coordination": 5.0, "bond_A": 2.063, "bader_charge_e": 1.77}, "Hf": {"coordination": 6.4, "bond_A": 2.121, "bader_charge_e": 2.73}, "O": {"coordination": 3.3, "bond_A": 2.121, "bader_charge_e": -1.37}}, "mean_anion_shifts_from_fluorite_A": {"tetragonal_along_a": 0.292, "polar_along_c": -0.056, "antipolar_along_c": -0.09}, "mean_stress_in_the_plane_GPa": -0.8}, "gap_eV": {"r²SCAN+rVV10": 4.75, "HSE06": 5.91}}}, "with the layers changing roles": {"motion": "The spacer layers turn polar as the polar ones turn into spacers. Halfway is the Pbcn structure, or the tetragonal one where the antipolar shift vanishes.", "barrier_meV_per_formula_unit": {"r²SCAN+rVV10": 57.7, "r²SCAN": 48.1, "PBEsol": 50.4, "LDA": 58.5, "HSE06": 44.3}, "polarisation_uC_per_cm2": {"r²SCAN+rVV10": 51.1, "r²SCAN": 49.2, "PBEsol": 51.4, "LDA": 53.7}, "steepest_slope_as_a_field_there_and_back_MV_per_cm": {"r²SCAN+rVV10": [19.9, 22.7], "r²SCAN": [24.1, 27.2], "PBEsol": [25.3, 27.7], "LDA": [27.1, 27.4]}, "reversed_state's_energy_meV_per_formula_unit": {"r²SCAN+rVV10": 17.4, "r²SCAN": 17.2, "PBEsol": 18.2, "LDA": 20.2}, "antipolar_shift_near_halfway_A": {"r²SCAN+rVV10": 0.24, "r²SCAN": 0.26, "PBEsol": 0.26, "LDA": 0.26}, "r²SCAN+rVV10": {"anions'_mean_travel_against_the_cations_A": 0.55, "effective_charge_of_an_anion_over_that_travel_e": -1.95, "images": {"charge_switched_uC_per_cm2": [0.0, 5.0, 12.1, 21.9, 33.4, 39.2, 46.6, 51.0, 56.7, 64.9, 74.4, 81.1, 88.9, 96.1, 102.3], "energy_meV_per_formula_unit": [0.0, 7.5, 29.2, 53.2, 57.7, 50.1, 34.4, 12.8, 26.8, 47.7, 55.2, 48.0, 43.5, 28.2, 17.4], "largest_force_left_eV_per_A": 0.07}}, "top": {"r²SCAN+rVV10": {"a_b_c_A": [5.223, 5.015, 5.12], "angles_deg": [90.1, 84.9, 90.0], "volume_per_cation_site_A3": 33.39, "by_element": {"Mg": {"coordination": 5.5, "bond_A": 2.082, "bader_charge_e": 1.76}, "Hf": {"coordination": 6.5, "bond_A": 2.112, "bader_charge_e": 2.73}, "O": {"coordination": 3.3, "bond_A": 2.112, "bader_charge_e": -1.37}}, "mean_anion_shifts_from_fluorite_A": {"tetragonal_along_a": 0.345, "polar_along_c": 0.096, "antipolar_along_c": 0.212}, "mean_stress_in_the_plane_GPa": -4.5}, "gap_eV": {"r²SCAN+rVV10": 4.0, "HSE06": 5.16}}}, "across the cation planes": {"motion": "The threefold oxygens go on through a plane of cations, by the Pbcm structure. That moves charge the opposite way to the other two routes.", "barrier_meV_per_formula_unit": {"r²SCAN+rVV10": 162.1, "r²SCAN": 173.7, "PBEsol": 163.5, "LDA": 161.1, "HSE06": 188.7}, "polarisation_uC_per_cm2": {"r²SCAN+rVV10": 66.8, "r²SCAN": 68.0, "PBEsol": 66.5, "LDA": 66.3}, "steepest_slope_as_a_field_there_and_back_MV_per_cm": {"r²SCAN+rVV10": [17.5, 17.4], "r²SCAN": [18.2, 18.2], "PBEsol": [17.7, 17.7], "LDA": [18.3, 18.2]}, "reversed_state's_energy_meV_per_formula_unit": {"r²SCAN+rVV10": 0.0, "r²SCAN": 0.0, "PBEsol": -0.1, "LDA": -0.1}, "r²SCAN+rVV10": {"anions'_mean_travel_against_the_cations_A": 0.696, "effective_charge_of_an_anion_over_that_travel_e": -2.02, "images": {"charge_switched_uC_per_cm2": [0.0, 7.6, 17.8, 31.5, 48.3, 66.8, 85.4, 102.2, 115.9, 126.1, 133.6], "energy_meV_per_formula_unit": [0.0, 9.8, 41.1, 90.3, 139.9, 161.9, 139.7, 89.8, 40.5, 9.5, 0.0], "largest_force_left_eV_per_A": 0.04}}, "top": {"r²SCAN+rVV10": {"a_b_c_A": [5.223, 5.015, 4.951], "volume_per_cation_site_A3": 32.42, "by_element": {"Mg": {"coordination": 5.0, "bond_A": 2.024, "bader_charge_e": 1.76}, "Hf": {"coordination": 6.1, "bond_A": 2.111, "bader_charge_e": 2.72}, "O": {"coordination": 3.1, "bond_A": 2.098, "bader_charge_e": -1.36}}, "mean_anion_shifts_from_fluorite_A": {"tetragonal_along_a": 0.35, "polar_along_c": 0.609, "antipolar_along_c": 0.609}, "mean_stress_in_the_plane_GPa": 0.2}, "gap_eV": {"r²SCAN+rVV10": 3.96, "HSE06": 5.07}}}}, "easiest_uniform_route": {"r²SCAN+rVV10": "with the layers changing roles", "PBEsol": "with the layers changing roles", "LDA": "with the layers changing roles", "HSE06": "with the layers changing roles"}, "lowest_free_path_found": {"search": "PET-MAD relaxed 14 paths, towards 3 reversed states. The one that was kept, by its r²SCAN+rVV10 top, began as the route across the cation planes, taken by single rows of oxygen. It has 6 high summits in PET-MAD, of which r²SCAN+rVV10 refined 1.", "barrier_meV_per_formula_unit": {"r²SCAN+rVV10": 33.5, "r²SCAN": 33.4, "PBEsol": 30.8, "LDA": 33.2, "HSE06": 35.4}, "PET-MAD": {"deepest_well_on_the_way_under_both_polar_states_meV_per_formula_unit": 53}, "r²SCAN+rVV10": {"barrier_eV_per_cell": 1.07, "barrier_over_the_lowest_uniform_one": 0.58, "rows_of_oxygen_at_the_top": {"under a fifth of the way": 0, "on their way": 3, "over four fifths of the way": 5}}, "top": {"r²SCAN+rVV10": {"a_b_c_A": [5.223, 5.015, 5.068], "angles_deg": [92.8, 89.9, 90.0], "volume_per_cation_site_A3": 33.15, "by_element": {"Mg": {"coordination": 5.9, "bond_A": 2.118, "bader_charge_e": 1.77}, "Hf": {"coordination": 6.6, "bond_A": 2.125, "bader_charge_e": 2.72}, "O": {"coordination": 3.4, "bond_A": 2.122, "bader_charge_e": -1.37}}, "mean_anion_shifts_from_fluorite_A": {"tetragonal_along_a": 0.286, "polar_along_c": 0.859, "antipolar_along_c": 0.855}, "mean_stress_in_the_plane_GPa": 0.3}, "gap_eV": {"r²SCAN+rVV10": 4.5, "HSE06": 5.67}}}, "changes": {"from": "HfO2 with Mg on 3.12% of the cation sites and compensating vacancies on 1.56% of the O sites, stress-free", "the barrier to uniform reversal by the tetragonal structure, in meV per formula unit": {"r²SCAN+rVV10": 3.7, "r²SCAN": 1.0, "PBEsol": 5.3, "LDA": 7.1, "HSE06": 2.8, "methods_agree_on_the_sign": "too close to tell"}, "the barrier to uniform reversal with the layers changing roles, in meV per formula unit": "Not compared, as the two cases' bands pass by different structures halfway.", "the barrier to uniform reversal across the cation planes, in meV per formula unit": {"r²SCAN+rVV10": 1.9, "r²SCAN": 2.0, "PBEsol": 1.8, "LDA": 2.1, "HSE06": 1.2, "methods_agree_on_the_sign": "too close to tell"}, "the barrier on the lowest free path found, in meV per formula unit": {"r²SCAN+rVV10": -21.1, "r²SCAN": -25.4, "PBEsol": -22.6, "LDA": -19.9, "methods_agree_on_the_sign": "yes"}, "the polarisation that reverses by the tetragonal structure, in μC/cm²": {"r²SCAN+rVV10": 0.1, "r²SCAN": 0.0, "PBEsol": 0.1, "LDA": 0.0, "methods_agree_on_the_sign": "too close to tell"}, "the polarisation that reverses across the cation planes, in μC/cm²": {"r²SCAN+rVV10": 0.1, "r²SCAN": 0.0, "PBEsol": 0.0, "LDA": 0.0, "methods_agree_on_the_sign": "too close to tell"}}, "r²SCAN+rVV10_structure_at_the_top_with_the_layers_changing_roles": {"cell_A": [[10.446, 0.0, 0.0], [0.0, 10.031, 0.0], [0.915, -0.021, 10.199]], "fractional_positions": {"Mg": "0.0302 0.0000 0.0359", "Hf": "0.0176 0.0064 0.5062; 0.9973 0.2335 0.2518; 0.9710 0.2340 0.7581; 0.0190 0.4867 0.0241; 0.0163 0.4936 0.5109; 0.9941 0.7389 0.2552; 0.9797 0.7317 0.7433; 0.2462 0.0135 0.2539; 0.2097 0.0096 0.7638; 0.2684 0.2648 0.0250; 0.2666 0.2445 0.5086; 0.2431 0.5167 0.2561; 0.2225 0.5107 0.7543; 0.2611 0.7680 0.0200; 0.2647 0.7549 0.5140; 0.5186 0.9845 0.0237; 0.5177 0.0057 0.5053; 0.4975 0.2357 0.2544; 0.4683 0.2348 0.7533; 0.5168 0.4866 0.0224; 0.5145 0.4963 0.5159; 0.4900 0.7340 0.2599; 0.4700 0.7385 0.7538; 0.7510 0.0141 0.2484; 0.7190 0.0154 0.7543; 0.7702 0.2661 0.0256; 0.7688 0.2463 0.5088; 0.7447 0.5130 0.2626; 0.7240 0.5158 0.7555; 0.7554 0.7550 0.0345; 0.7630 0.7570 0.5164", "O": "0.1457 0.1300 0.1291; 0.1202 0.1436 0.3788; 0.1309 0.1399 0.6286; 0.0549 0.1051 0.8706; 0.1181 0.3801 0.1641; 0.1882 0.4027 0.4205; 0.0738 0.3960 0.6689; 0.1776 0.3953 0.9178; 0.1398 0.6291 0.1249; 0.1064 0.6339 0.3760; 0.1322 0.6387 0.6253; 0.0632 0.6102 0.8698; 0.1191 0.8801 0.1747; 0.1876 0.9070 0.4215; 0.0706 0.8954 0.6626; 0.1458 0.8755 0.9140; 0.3952 0.1246 0.1245; 0.3708 0.1102 0.3766; 0.3805 0.1073 0.6258; 0.3081 0.1401 0.8718; 0.3680 0.3729 0.1673; 0.4374 0.3468 0.4188; 0.3254 0.3541 0.6646; 0.4283 0.3547 0.9179; 0.3897 0.6243 0.1265; 0.3562 0.6181 0.3784; 0.3815 0.6109 0.6271; 0.3154 0.6384 0.8723; 0.3683 0.8734 0.1608; 0.4354 0.8501 0.4208; 0.3193 0.8521 0.6730; 0.4191 0.8633 0.9132; 0.6430 0.1253 0.1245; 0.6219 0.1406 0.3748; 0.6291 0.1445 0.6261; 0.5586 0.1062 0.8692; 0.6186 0.3772 0.1620; 0.6861 0.4005 0.4216; 0.5733 0.4003 0.6750; 0.6809 0.4043 0.9201; 0.6378 0.6242 0.1326; 0.6057 0.6327 0.3799; 0.6325 0.6402 0.6290; 0.5695 0.6220 0.8779; 0.6152 0.8760 0.1659; 0.6885 0.9025 0.4123; 0.5769 0.8946 0.6590; 0.6894 0.9012 0.9230; 0.8917 0.1261 0.1273; 0.8711 0.1078 0.3774; 0.8794 0.1088 0.6271; 0.8058 0.1490 0.8674; 0.8692 0.3743 0.1677; 0.9357 0.3473 0.4154; 0.8239 0.3583 0.6630; 0.9264 0.3587 0.9181; 0.8890 0.6232 0.1260; 0.8556 0.6209 0.3786; 0.8842 0.6109 0.6260; 0.8234 0.6623 0.8709; 0.8679 0.8699 0.1484; 0.9362 0.8486 0.4245; 0.8238 0.8526 0.6800"}}, "notes_on_the_results": {"doubts": ["In PET-MAD the free path passes through a structure 53 meV per formula unit below both polar states. The barrier that is given counts from the start, and the climb out of that structure is larger."]}, "run_times": ["tighter r²SCAN+rVV10 relaxations of the phases in our DFT code, 7 runs (95 atoms): 52 to 237 s each on 8 vCPUs (AMD EPYC, Intel Xeon).", "one route's r²SCAN+rVV10 relaxations and elastic bands in our DFT code, with starts and steps from PET-MAD, 4 runs (95 atoms): 821 to 1,733 s each on 8 vCPUs (AMD EPYC, Intel Xeon).", "a search for paths with PET-MAD, and its r²SCAN+rVV10 saddles in our DFT code, 2 runs (95 atoms): 1,573 to 1,649 s each on 16 vCPUs (AMD EPYC, Intel Xeon).", "r²SCAN+rVV10 single points in our DFT code, with a search for lower electronic states and Bader charges (95 atoms): 2,340 s on 8 vCPUs (AMD EPYC).", "the phases, bands and saddle relaxed again in r²SCAN, in our DFT code, with steps from PET-MAD (95 atoms): 3,604 s on 8 vCPUs (Intel Xeon).", "tighter r²SCAN relaxations of the phases in our DFT code (95 atoms): 556 s on 8 vCPUs (Intel Xeon).", "r²SCAN single points in our DFT code, with a search for lower electronic states (95 atoms): 1,046 s on 8 vCPUs (AMD EPYC 9755).", "the phases, bands and saddle relaxed again in PBEsol, in our DFT code, with steps from PET-MAD (95 atoms): 4,059 s on 8 vCPUs (Intel Xeon).", "tighter PBEsol relaxations of the phases in our DFT code (95 atoms): 433 s on 8 vCPUs (AMD EPYC).", "PBEsol single points in our DFT code, with a search for lower electronic states (95 atoms): 247 s on 8 vCPUs (AMD EPYC).", "the phases, bands and saddle relaxed again in LDA, in our DFT code, with steps from PET-MAD (95 atoms): 8,139 s on 8 vCPUs (Intel Xeon).", "tighter LDA relaxations of the phases in our DFT code (95 atoms): 218 s on 8 vCPUs (AMD EPYC).", "LDA single points in our DFT code, with a search for lower electronic states (95 atoms): 201 s on 8 vCPUs (AMD EPYC).", "HSE06 single points in our DFT code, with a search for lower electronic states (95 atoms): 10,978 s on 16 vCPUs (Intel Xeon).", "r²SCAN+rVV10 single points in our DFT code, with a search for lower electronic states and Berry phases (95 atoms): 2,158 s on 8 vCPUs (AMD EPYC).", "r²SCAN single points in our DFT code, with a search for lower electronic states and Berry phases (95 atoms): 3,177 s on 8 vCPUs (Intel Xeon).", "PBEsol single points in our DFT code, with a search for lower electronic states and Berry phases (95 atoms): 955 s on 8 vCPUs (Intel Xeon).", "LDA single points in our DFT code, with a search for lower electronic states and Berry phases (95 atoms): 2,352 s on 8 vCPUs (Intel Xeon)."]}